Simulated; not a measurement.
{"formula": "ScHfAg", "space_group": "Cmcm", "property": "optical response and colour of a metal", "method": {"name": "r²SCAN", "program": "dft", "known_error": "In our tests on 21 metals, its reflectance near 633 nm missed the measured one by 4 percentage points in the median, but by 19 to 28 in copper, TiN and AuAl₂, and in an earlier test by 38 in VN."}, "notes": ["The spectrum is that of independent particles, without local fields or spin–orbit coupling. The free electrons' damping isn't calculated, but taken as 0.1 eV. The transitions between bands are smeared by 0.1 eV, and their lifetimes, which would smooth peaks and dips, are left out.", "A reflectance is a flat surface's at normal incidence, and the colour is that of its mirror reflection in daylight. They and ε are means over polarisations. The film is free-standing and has that mean ε, and the sunlight is AM1.5G. The sphere is far smaller than the wavelength, and a value for a range is a mean over photon energy. The dip is the lowest clear local minimum from 390 to 750 nm, and its place is only rough.", "r²SCAN puts the filled d bands of Ag too high, so any transitions from them begin too low, in a true metal by some tenths of an eV.", "The lowest plasmon is taken as the first energy at which ε₁ rises through zero with an ε₂ under 2, or under 5 if that zero is sharp. The strongest peak of energy loss can lie far higher. Over 8 eV ε₁ often grazes zero, so the plasmon can be many eV wide, and another zero could have counted. Its energy hasn't been tested against measurement."], "structure": {"cell": {"a": 3.223, "b": 15.673, "c": 4.91}, "sites": [["Sc", "4c", 0, 0.0973, 0.25], ["Hf", "4c", 0, 0.7761, 0.25], ["Ag", "4c", 0, 0.4383, 0.25]], "relaxed_in": "r²SCAN", "starting_structure": "a calculated one from the Alexandria database"}, "values": {"unscreened_plasma_energy_of_free_electrons_eV": 3.24, "least_unscreened_plasma_energy_over_polarisations_eV": 2.31, "polarisation_of_plasmon_and_onset": "along a", "lowest_plasmon_eV": 12.27, "interband_onset_eV": null, "reflectance_percent": {"450 nm": 55, "550 nm": 53, "633 nm": 54, "650 nm": 53}, "permittivity_at_633_nm": {"ε1": 0.18, "ε2": 19}, "dip_in_reflectance": {"wavelength_nm": 510, "reflectance_percent": 50}, "interband_ε2": {"0.5 eV": 67, "0.75 eV": 43, "1 eV": 35, "1.25 eV": 27, "1.5 eV": 22, "2 eV": 19, "3 eV": 13, "5 eV": 5.7}, "colour_CIELAB": {"L*": 78, "a*": 3, "b*": -1, "C*": 4}, "sunlight_absorbed_by_an_opaque_piece_percent": 42, "daylight_through_a_10_nm_film_percent": 26, "width_of_hyperbolic_range_eV": 0.0, "absorption_of_a_small_sphere_in_water_um2_per_um3": {"400 to 700 nm": 16, "700 to 1350 nm": 5.9}, "mean_interband_ε2_from_800_to_2500_nm": 35}, "ground_state": {"method": "r²SCAN", "program": "dft", "energy_above_hull_meV_per_atom": 55, "magnetic_order": "none"}, "notes_on_the_results": {"notes": ["The free electrons' plasma energy is 3.24 eV (3.7 along a, 2.3 along b and 3.6 along c). The plasmon is given for light polarised along a, where the crystal conducts best. That polarisation's ε₁ first rises through zero at 1.43 eV, but with an ε₂ of 14 that is too damped to count as a plasmon. The lowest zero that is sharp, or has little loss, is the plasmon at 12.27 eV.", "Up to 8 eV, the mean ε₂ of the transitions between bands has a local peak of 6.5 at 6.8 eV. For light polarised along a, the ε₂ of the transitions between bands is already over 1 at 0.3 eV, the lowest energy that is looked at, so no onset is given. A clear window, in which it stays under 1 just above the plasmon, is looked for only where the plasmon lies under 5 eV.", "At 633 nm, by axis, ε is 4.8 + 20i along a, −3.0 + 17i along b and −1.3 + 20i along c. Depending on the polarisation, it reflects 51% along a, 55% along b and 55% along c, a contrast of 4 points.", "The absorption of a small sphere of it in water has no strong, clear peak between 0.5 and 5 eV, but rises to 66 μm² per μm³ by 5 eV. The sphere's plasmon needs ε₁ near −3.5 and a small ε₂.", "From 6.27 eV to 7.03 eV, ε₁ is negative for one polarisation and positive for another, and that is the widest of several such stretches. But to count as hyperbolic it has to be larger in size than ε₂ in both, and no such range is 0.05 eV wide. Within that stretch it comes nearest at 6.58 eV, where ε is −1.4 + 7.3i along a, 1.2 + 5.9i along b and −0.22 + 6.2i along c."]}, "run_times": {"this_property": ["r²SCAN single point with independent-particle optics (6 atoms, 480 k-points, 240-point k-mesh for the optics, 113 bands, k·p interpolation between the k-points): 2.8 min on 4 vCPUs (Intel Xeon)."]}}